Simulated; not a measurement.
{"material": "Na(110) on TiSi₂(010) (C54 structure)", "family": "metal films on silicides and a germanide", "design": {"metal": "Na(110)", "substrate": "TiSi2(010)"}, "interface": "Na(110) on TiSi₂(010) (C54 structure)", "metal_structure": "bcc", "model": "A clean film on a clean face, at 0 K. It is strained to a common cell with at least six of its atoms to a layer, and never to a smaller one or a multiple of that, even where the two lattices match, so it usually meets the face at many different sites. The work of adhesion is the work to part them, or twice the metal's surface energy if that is less. The contact angle follows from it by the Young–Dupré equation.", "method": "r²SCAN+rVV10 with PAW at 450 eV, in the DFT code. The learned potential PET-MAD searched for the face's reconstruction and the film's placing, and DFT relaxed the lowest that it found, with the ceramic's lower half held and the film's outer layers rigid. There is no dipole correction. Each material's crystal and surface energy, and an insulator's band edges, were calculated once beforehand, and aren't among this design's timed runs.", "check_against_measurements": {"summary": "No measurement of wetting was found for these crystals, so the values are unchecked. On insulating oxides and halides, the same method's changes were 0.73 J/m² off, against 0.84 for predicting none.", "properties": {}}, "caution": "Some of these results are doubtful; see the notes after them.", "work_of_adhesion_J_per_m2": 0.53, "work_to_part_J_per_m2": 1.19, "work_to_part_before_sides_relax_J_per_m2": 1.36, "work_to_part_by_PET_MAD_J_per_m2": 0.98, "given_back_as_sides_relax_J_per_m2": {"film": 0.1, "ceramic": 0.07}, "contact_angle_degrees": 0, "metal_surface_energy_J_per_m2": 0.26, "ceramic_surface_energy_mean_of_both_faces_J_per_m2": 2.17, "first_layer_above_highest_ceramic_atom_angstrom": 1.98, "first_layer_to_nearest_ceramic_atom": {"Na–Si": {"least_angstrom": 2.92, "mean_angstrom": 3.03, "film_atoms": 8, "film_atoms_near_the_least": 8, "near_means_within_angstrom": 0.35}, "Na–Ti": {"least_angstrom": 3.0, "mean_angstrom": 3.24, "film_atoms": 8, "film_atoms_near_the_least": 6, "near_means_within_angstrom": 0.35}}, "in_the_top_angstrom_of_a_cell_of_the_bare_face": "1 Si and 1 Ti", "area_angstrom2": 101.5, "film_principal_strains": [0.0113, 0.0018], "angle_as_laid_between_film_shortest_in_plane_bond_and_face_shortest_repeat_degrees": 35.5, "k_mesh": [3, 2, 1], "crystals": ["TiSi₂ is indexed in Fddd, with a = 4.771 Å, b = 8.210 Å, c = 8.514 Å, as DFT relaxed it. It started from the Crystallography Open Database's entry 1532210, which PET-MAD relaxed first."], "structure_relaxed_by_PET_MAD": {"cell_angstrom": [[0.0, 8.514, 0.0], [-11.927, 4.257, 0.0], [0.0, 0.0, 29.448]], "elements": ["Si", "Si", "Si", "Si", "Si", "Ti", "Ti", "Ti", "Ti", "Ti", "Si", "Si", "Si", "Si", "Si", "Si", "Si", "Si", "Si", "Si", "Ti", "Ti", "Ti", "Ti", "Ti", "Si", "Si", "Si", "Si", "Si", "Si", "Si", "Si", "Si", "Si", "Ti", "Ti", "Ti", "Ti", "Ti", "Si", "Si", "Si", "Si", "Si", "Si", "Si", "Si", "Si", "Si", "Ti", "Ti", "Ti", "Ti", "Ti", "Si", "Si", "Si", "Si", "Si", "Na", "Na", "Na", "Na", "Na", "Na", "Na", "Na", "Na", "Na", "Na", "Na", "Na", "Na", "Na", "Na", "Na", "Na", "Na", "Na", "Na", "Na", "Na", "Na", "Na", "Na", "Na", "Na", "Na", "Na", "Na", "Na"], "positions_angstrom": [[-4.568, 4.036, 5.5], [-6.954, 8.292, 5.5], [-9.339, 4.036, 5.5], [-11.724, 8.292, 5.5], [-2.183, 8.292, 5.5], [-8.386, 6.332, 6.058], [-10.771, 10.589, 6.058], [-1.23, 2.076, 6.058], [-3.615, 6.332, 6.058], [-6.001, 10.589, 6.058], [-7.096, 4.261, 6.697], [-9.482, 8.518, 6.697], [-11.867, 4.261, 6.697], [-2.326, 4.261, 6.697], [-4.711, 8.518, 6.697], [-6.004, 6.425, 7.199], [-8.389, 10.682, 7.199], [-10.774, 6.425, 7.199], [-1.233, 6.425, 7.199], [-3.618, 2.168, 7.199], [-4.798, 4.279, 8.166], [-7.184, 8.536, 8.166], [-9.569, 4.279, 8.166], [-0.028, 4.279, 8.166], [-2.413, 8.536, 8.166], [-8.349, 6.386, 8.786], [-10.734, 10.642, 8.786], [-1.193, 2.128, 8.786], [-3.578, 6.386, 8.786], [-5.963, 2.128, 8.786], [-7.172, 4.258, 9.346], [-9.558, 8.509, 9.349], [-0.022, 0.005, 9.318], [-2.401, 4.262, 9.378], [-4.785, 8.508, 9.352], [-5.973, 6.385, 10.087], [-8.361, 10.642, 10.132], [-10.752, 6.384, 10.094], [-1.209, 6.398, 10.088], [-3.592, 2.132, 10.082], [-4.77, 4.272, 11.043], [-7.178, 8.478, 10.946], [-9.553, 4.258, 10.965], [-0.036, 4.25, 11.019], [-2.421, 8.522, 11.03], [-8.345, 6.368, 11.404], [-10.754, 10.617, 11.374], [-1.217, 2.14, 11.426], [-3.568, 6.395, 11.393], [-5.898, 2.149, 11.287], [-7.19, 4.197, 12.083], [-9.551, 8.485, 12.083], [-0.003, 8.511, 12.012], [-2.404, 4.261, 12.179], [-4.837, 8.484, 12.107], [-5.826, 6.217, 12.757], [-7.673, 10.156, 12.825], [-10.643, 6.287, 12.78], [-1.043, 6.357, 12.773], [-3.47, 1.992, 12.78], [-1.0, 9.3, 14.742], [-3.0, 11.824, 15.414], [-6.174, 12.68, 15.029], [-8.239, 15.483, 14.583], [0.24, 12.856, 14.606], [-3.366, 15.286, 14.628], [-5.74, 9.298, 15.019], [-9.825, 11.758, 14.203], [-0.094, 6.983, 17.845], [-3.074, 9.106, 17.996], [-5.962, 11.257, 18.213], [-9.017, 13.374, 17.86], [-0.074, 11.268, 18.008], [-3.07, 13.542, 18.212], [-6.047, 15.473, 17.969], [-8.962, 17.72, 17.726], [-0.069, 9.158, 20.971], [-3.051, 11.287, 20.971], [-6.033, 13.415, 20.971], [-9.014, 15.544, 20.971], [-0.069, 13.415, 20.971], [-3.051, 15.544, 20.971], [-6.033, 9.158, 20.971], [-9.014, 11.287, 20.971], [-0.069, 7.03, 23.948], [-3.051, 9.158, 23.948], [-6.033, 11.287, 23.948], [-9.014, 13.415, 23.948], [-0.069, 11.287, 23.948], [-3.051, 13.415, 23.948], [-6.033, 15.544, 23.948], [-9.014, 17.672, 23.948]]}, "structure_relaxed_by_DFT": {"cell_angstrom": [[0.0, 8.514, 0.0], [-11.927, 4.257, 0.0], [0.0, 0.0, 29.448]], "elements": ["Si", "Si", "Si", "Si", "Si", "Ti", "Ti", "Ti", "Ti", "Ti", "Si", "Si", "Si", "Si", "Si", "Si", "Si", "Si", "Si", "Si", "Ti", "Ti", "Ti", "Ti", "Ti", "Si", "Si", "Si", "Si", "Si", "Si", "Si", "Si", "Si", "Si", "Ti", "Ti", "Ti", "Ti", "Ti", "Si", "Si", "Si", "Si", "Si", "Si", "Si", "Si", "Si", "Si", "Ti", "Ti", "Ti", "Ti", "Ti", "Si", "Si", "Si", "Si", "Si", "Na", "Na", "Na", "Na", "Na", "Na", "Na", "Na", "Na", "Na", "Na", "Na", "Na", "Na", "Na", "Na", "Na", "Na", "Na", "Na", "Na", "Na", "Na", "Na", "Na", "Na", "Na", "Na", "Na", "Na", "Na", "Na"], "positions_angstrom": [[-4.568, 4.036, 5.5], [-6.954, 8.292, 5.5], [-9.339, 4.036, 5.5], [-11.724, 8.292, 5.5], [-2.183, 8.292, 5.5], [-8.386, 6.332, 6.058], [-10.771, 10.589, 6.058], [-1.23, 2.076, 6.058], [-3.615, 6.332, 6.058], [-6.001, 10.589, 6.058], [-7.096, 4.261, 6.697], [-9.482, 8.518, 6.697], [-11.867, 4.261, 6.697], [-2.326, 4.261, 6.697], [-4.711, 8.518, 6.697], [-6.004, 6.425, 7.199], [-8.389, 10.682, 7.199], [-10.774, 6.425, 7.199], [-1.233, 6.425, 7.199], [-3.618, 2.168, 7.199], [-4.798, 4.279, 8.166], [-7.184, 8.536, 8.166], [-9.569, 4.279, 8.166], [-0.028, 4.279, 8.166], [-2.413, 8.536, 8.166], [-8.349, 6.386, 8.786], [-10.734, 10.642, 8.786], [-1.193, 2.128, 8.786], [-3.578, 6.386, 8.786], [-5.963, 2.128, 8.786], [-7.168, 4.266, 9.372], [-9.56, 8.516, 9.371], [-0.012, 0.011, 9.334], [-2.398, 4.267, 9.393], [-4.786, 8.518, 9.355], [-5.976, 6.394, 10.079], [-8.364, 10.648, 10.054], [-10.752, 6.393, 10.08], [-1.202, 6.4, 10.059], [-3.592, 2.135, 10.067], [-4.773, 4.268, 10.969], [-7.174, 8.519, 10.974], [-9.536, 4.258, 10.942], [-0.018, 4.273, 10.966], [-2.395, 8.528, 10.953], [-8.373, 6.377, 11.528], [-10.741, 10.644, 11.589], [-1.22, 2.165, 11.538], [-3.6, 6.397, 11.501], [-5.974, 2.136, 11.471], [-7.163, 4.257, 12.083], [-9.553, 8.507, 12.07], [0.006, 8.544, 11.986], [-2.397, 4.3, 12.132], [-4.771, 8.527, 12.054], [-6.002, 6.426, 12.769], [-8.247, 10.553, 12.73], [-10.793, 6.397, 12.781], [-1.295, 6.542, 12.734], [-3.697, 2.209, 12.744], [-1.404, 9.367, 14.498], [-3.204, 11.806, 15.415], [-6.316, 12.976, 15.127], [-8.503, 15.5, 14.686], [0.16, 13.122, 14.482], [-3.581, 15.26, 14.711], [-6.176, 9.512, 14.685], [-9.968, 12.166, 14.46], [-0.191, 7.092, 17.69], [-3.163, 9.13, 17.912], [-6.011, 11.274, 18.111], [-9.022, 13.412, 17.927], [-0.11, 11.255, 17.798], [-3.096, 13.572, 18.158], [-6.108, 15.589, 17.841], [-9.065, 17.816, 17.661], [-0.072, 9.177, 20.886], [-3.054, 11.306, 20.886], [-6.035, 13.434, 20.886], [-9.017, 15.563, 20.886], [-0.072, 13.434, 20.886], [-3.054, 15.563, 20.886], [-6.035, 9.177, 20.886], [-9.017, 11.306, 20.886], [-0.072, 7.049, 23.862], [-3.054, 9.177, 23.862], [-6.035, 11.306, 23.862], [-9.017, 13.434, 23.862], [-0.072, 11.306, 23.862], [-3.054, 13.434, 23.862], [-6.035, 15.563, 23.862], [-9.017, 17.691, 23.862]]}, "work_of_adhesion_is_capped": "The calculated work to part is larger than the metal's own work of cohesion, so the work of adhesion is the latter. The work to part is the interface's, and a margin of under about 0.1 J/m² doesn't settle which would break first.", "notes_on_the_results": {"warnings": ["The first layer's atoms have moved sideways against one another by 0.7 Å in rms, so that layer has turned or rearranged under the rest of the film, and the results are for that structure. In PET-MAD this placing takes 0.98 J/m² to part, against a median of 0.98 for all 16."]}, "run_times": ["search of a film's placings with PET-MAD (92 atoms): 84 s on 16 vCPUs (AMD EPYC).", "r²SCAN+rVV10 relaxation of a slab, 5 runs (32 to 92 atoms): 28 to 427 s each on 16 vCPUs (AMD EPYC, Intel Xeon)."]}